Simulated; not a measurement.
{"formula": "VRhIr6", "space_group": "P4/mmm", "property": "electric field gradients and quadrupole couplings", "method": {"name": "r²SCAN", "program": "dft", "known_error": "These runs use's own PAW data, which differ from the ground state's."}, "notes": ["The gradients are for atoms at rest. Vzz is the tensor's principal value of largest size. A coupling is the size of eQVzz/h, for the isotope's tabulated quadrupole moment Q (Stone, IAEA, INDC(NDS)-0833, 2021). A site's number counts its element's sites in the structure's order.", "Spin–orbit coupling is left out, which can move the gradients at and beside Ir. In our tests it moved some heavy elements' by next to nothing, and Bi's in Bi₂Se₃ by over half."], "caution": "Some of these results are doubtful; see the notes after them.", "structure": {"cell": {"a": 3.821, "c": 7.643}, "sites": [["V", "1a", 0, 0, 0], ["Rh", "1b", 0, 0, 0.5], ["Ir", "1c", 0.5, 0.5, 0], ["Ir", "1d", 0.5, 0.5, 0.5], ["Ir", "4i", 0, 0.5, 0.2454]], "relaxed_in": "r²SCAN", "starting_structure": "a calculated one from the Alexandria database"}, "values": {"sites": {"V": {"Vzz_1e21_V_per_m2": -0.93, "asymmetry": 0.0, "isotope": "51V", "quadrupole_coupling_size_MHz": 1.17, "highest_NQR_line_MHz": 0.251}, "Rh": {"Vzz_1e21_V_per_m2": 0.61, "asymmetry": 0.0}, "Ir1": {"Vzz_1e21_V_per_m2": -8.2, "asymmetry": 0.0, "Vzz_axis": "along c", "isotope": "191Ir", "quadrupole_coupling_size_MHz": 162, "highest_NQR_line_MHz": 80.9}, "Ir2": {"Vzz_1e21_V_per_m2": 2.23, "asymmetry": 0.0, "Vzz_axis": "along c", "isotope": "191Ir", "quadrupole_coupling_size_MHz": 44.0, "highest_NQR_line_MHz": 22.0}, "Ir3": {"Vzz_1e21_V_per_m2": -2.24, "asymmetry": 0.14, "Vzz_axis": "at right angles to c", "isotope": "191Ir", "quadrupole_coupling_size_MHz": 44.2, "highest_NQR_line_MHz": 22.2}}}, "ground_state": {"method": "r²SCAN", "program": "dft", "energy_above_hull_meV_per_atom": 25, "magnetic_order": "none"}, "notes_on_the_results": {"notes": ["At Ir2, a coarser mesh of k-points changes the gradient by 7%.", "At Ir3, a coarser mesh of k-points changes the gradient by 7%.", "By Löwdin's projections in the DFT code, Ir1's d orbitals hold 7.86 electrons, and dxy + dx²−y² − (dxz + dyz)/2 − dz² is +0.05, with z along the axis of Vzz; Ir2's d orbitals hold 7.90 electrons, and dxy + dx²−y² − (dxz + dyz)/2 − dz² is +0.02, with z along the axis of Vzz; Ir3's d orbitals hold 7.87 electrons, and dxy + dx²−y² − (dxz + dyz)/2 − dz² is +0.04, with z along the axis of Vzz. These counts move charge from anions to cations, so they compare only between sites with like neighbours, and to about 0.03 electron. A positive imbalance makes Vzz more positive, but uneven p orbitals, which aren't counted, often outweigh it.", "The gradient at Ir1, Ir2 and Ir3 is less sure than the known error says.", "At V and Rh, a coarser mesh of k-points may change the gradient by up to a quarter, or by 0.04 × 10²¹ V/m² where it is small."]}, "run_times": {"this_property": ["r²SCAN single point with electric field gradients (8 atoms, 3,584 k-points): 94 s on 4 vCPUs (Intel Xeon).", "r²SCAN single point with electric field gradients on a coarser k-mesh as a check (8 atoms, 1,690 k-points): 58 s on 4 vCPUs (Intel Xeon).", "r²SCAN single point (8 atoms, 810 k-points): 25 s on 4 vCPUs (AMD EPYC).", "Together these used 12 vCPU-minutes."]}}